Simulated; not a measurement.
{"material": "amorphous SiO₂/largely crystalline HfO₂ with an oxide layer of 75% Mo and 25% Ti", "family": "dipole layers between amorphous silica and largely crystalline hafnia", "design": {"dopant": "Mo", "codopant": "Ti", "share": 25}, "added_cations_1e14_per_cm2": {"Mo": 5.44, "Ti": 1.81}, "method": "Learned potentials made this structure. NEP89 quenched the two films, and PET-MAD relaxed them, and then, with every mass set to 25 u, melted the middle of the stack at 5000 K, held it at 3200 K for 4.5 ps, cooled it to 1400 K in 9 ps and then to 100 K, and relaxed it. r²SCAN at 500 eV (PAW, Γ point, dipole correction) then relaxed it for up to 12 steps, towards 0.12 eV/Å. Atoms tagged 0 stayed where the potentials put them, and those tagged 2 moved as one body. The undoped stacks' and crystalline oxides' values were calculated beforehand in the DFT code, with the same PAW files. A threshold shift is the vacuum step of a blank, which is the same stack with a layer of HfO₂, less this stack's.", "check_against_measurements": "This method missed its check: for six elements, differences between mean shifts were 0.32 V off, where 0.25 was allowed and predicting no change gives 0.44. That supports a large change's direction, and not its size. The other quantities are unchecked. No measured shift was compared for Mo. Measured with Ti alone, in other stacks: about +0.25 V for 1 nm of its oxide (Maeng et al., Applied Physics Letters 96, 082905, 2010).", "limits": "There is no silicon channel, gate metal or fixed charge, and the layer was put at the interface by hand. The potentials have no explicit long-range electrostatics. PET-MAD's energies favour large dipoles more than r²SCAN's do, so it probably exaggerates differences between layers. The slab's free faces can set its gap. The melt's height is fixed by an assumed volume for each oxide, which the added thickness mostly repeats.", "note": "This is one small glass. Its step scatters from glass to glass by 0.6 to 1.2 V, depending on the layer, so only the mean of many is a prediction. A state's shares are as the DFT code divides it among the atoms, and another division would give other shares.", "zero_of_the_shifts": "The blank only adds HfO₂ to HfO₂, which should shift nothing, yet its vacuum step lies 0.26 ± 0.05 V from that of the stack with no layer, for an unknown cause. So the zero of these shifts is unsure by about that much, and those from the blank were mostly more negative than the measured ones.", "threshold_shift_of_all_cells_V": {"mean": -0.298, "standard_error": 0.073, "cells": 119, "mean_from_the_stack_with_no_layer": -0.015}, "r2SCAN": {"vacuum_step_hafnia_less_silica_eV": -1.142, "slab_gap_eV": 1.896, "highest_filled_state_shares": {"Si": 0.0, "O": 0.96, "Hf": 0.04, "Mo": 0.0, "Ti": 0.0}, "lowest_empty_state_shares": {"Si": 0.01, "O": 0.35, "Hf": 0.02, "Mo": 0.59, "Ti": 0.04}, "threshold_shift_V": -1.163, "largest_force_left_eV_per_angstrom": 0.129, "dopants": {"Mo": {"effective_coordination_number": 4.29, "oxygen_bond_angstrom": 1.813, "share_of_its_oxygens_on_Si": 0.08, "share_of_its_oxygens_on_Hf": 0.65}, "Ti": {"effective_coordination_number": 3.92, "oxygen_bond_angstrom": 1.807, "share_of_its_oxygens_on_Si": 0.5, "share_of_its_oxygens_on_Hf": 0.38}}, "Si_O_Si_bridges": 45, "oxygens_on_one_Si": 6, "O_O_bonds": 0}, "structure_from_the_learned_potentials": {"cell_angstrom": [10.5, 10.5, 30.0], "elements": "Si O Si Si Si O O Si O O Si O O O O O Si O Si O O O O Si O Si Si O O O O Si O O O Si Si Si O O O Si Si Si Si O Si O O O O O O Si O O Si O O O O O O O O O Si O O Si O O Hf Hf O O O O Hf O Hf O O O O O O O Hf O O O O Hf Hf O O O Hf Hf O O Hf Hf O O O Hf O O O O O O O Hf Hf O Hf O O O O O O O O Hf O Hf O Hf Hf O O Hf O Hf O Hf O Hf Hf O O O O O Mo O O Mo O O O O O O O O Mo Mo Ti O O O O O O Mo O Mo Ti O", "tags": "000101000001100001110101011000110100001110110110101011000011010011101011212221211122111211212222122122212211221122212211112211121211211221221111111111111111111111111111111111", "positions_angstrom": [[4.517, 4.554, 6.012], [3.075, 4.313, 6.705], [4.161, 9.939, 6.029], [7.713, 8.733, 12.51], [8.043, 7.101, 6.095], [4.944, 8.052, 10.793], [4.951, 3.144, 5.355], [3.866, 0.668, 8.51], [1.1, 3.578, 8.372], [8.564, 9.489, 8.46], [5.426, 1.963, 6.372], [7.601, 9.252, 10.966], [6.087, 3.065, 15.557], [9.339, 2.092, 8.1], [1.422, 2.11, 6.265], [8.844, 5.83, 5.498], [1.598, 0.598, 6.845], [3.955, 8.041, 15.991], [8.223, 2.494, 10.875], [2.795, 4.714, 12.765], [9.036, 8.365, 6.157], [5.61, 5.718, 11.865], [6.899, 2.22, 6.938], [10.412, 7.346, 12.824], [2.257, 0.732, 8.324], [4.864, 6.447, 10.624], [8.503, 10.162, 9.969], [7.51, 6.721, 7.592], [4.508, 1.939, 7.726], [8.569, 0.456, 6.203], [0.506, 8.832, 12.719], [0.557, 10.19, 11.862], [5.689, 4.797, 7.119], [3.293, 6.042, 10.61], [2.621, 10.382, 5.81], [6.006, 6.187, 7.891], [9.541, 4.578, 6.214], [8.461, 1.982, 6.719], [6.199, 8.359, 13.028], [5.737, 5.94, 9.411], [9.989, 10.228, 10.638], [9.264, 9.726, 6.993], [6.239, 4.306, 12.277], [2.608, 6.182, 12.097], [1.624, 3.633, 6.819], [4.216, 0.68, 10.08], [3.412, 0.56, 11.491], [5.227, 0.574, 5.557], [1.175, 7.826, 16.345], [0.638, 4.596, 5.954], [8.68, 2.702, 14.666], [5.017, 7.252, 7.17], [5.813, 8.676, 20.308], [4.698, 8.479, 12.351], [9.304, 4.631, 7.847], [4.519, 5.859, 5.021], [5.155, 7.275, 5.544], [0.322, 10.137, 7.038], [8.807, 7.49, 12.474], [4.242, 10.036, 12.464], [6.736, 7.377, 5.16], [2.301, 10.187, 14.971], [4.384, 8.617, 5.122], [4.37, 9.854, 7.668], [8.303, 9.922, 13.496], [7.854, 1.172, 9.992], [3.484, 3.265, 13.079], [8.979, 3.137, 5.697], [3.493, 7.417, 12.824], [10.008, 3.449, 8.732], [9.52, 3.329, 10.274], [1.006, 6.476, 11.957], [3.758, 2.936, 23.459], [2.004, 6.536, 20.741], [9.001, 1.525, 22.974], [3.76, 1.564, 24.933], [2.011, 4.054, 23.157], [5.4, 0.203, 18.853], [0.259, 2.939, 23.454], [7.348, 2.72, 21.353], [5.656, 1.426, 20.857], [2.952, 5.47, 16.156], [5.507, 1.525, 22.973], [3.756, 6.823, 24.904], [0.272, 5.346, 20.442], [2.014, 10.014, 20.008], [0.002, 0.116, 20.894], [2.013, 9.31, 23.145], [5.255, 6.788, 20.796], [5.581, 2.677, 19.256], [7.259, 4.384, 24.978], [4.048, 7.435, 18.868], [3.755, 4.381, 24.979], [0.262, 8.194, 23.425], [5.507, 5.532, 24.543], [9.007, 4.051, 23.162], [7.305, 0.214, 20.861], [3.764, 9.62, 24.963], [9.012, 0.269, 24.551], [2.703, 6.955, 17.447], [5.506, 4.052, 23.167], [0.261, 4.384, 24.972], [7.261, 8.19, 23.429], [3.886, 3.868, 19.578], [0.258, 6.824, 24.897], [5.504, 6.779, 22.951], [3.836, 2.764, 21.308], [9.179, 6.638, 20.76], [5.516, 9.308, 23.148], [2.011, 6.783, 22.947], [2.981, 9.788, 17.755], [3.725, 5.392, 21.006], [7.256, 1.566, 24.935], [0.263, 9.621, 24.963], [0.261, 1.565, 24.924], [9.019, 1.632, 20.827], [3.763, 8.191, 23.427], [7.256, 6.824, 24.906], [5.681, 1.939, 17.282], [3.547, 7.988, 21.305], [7.245, 6.664, 21.102], [9.699, 0.977, 16.04], [9.003, 6.78, 22.948], [7.265, 9.621, 24.968], [8.988, 8.373, 19.659], [0.273, 9.819, 17.981], [3.944, 0.337, 21.074], [2.01, 5.532, 24.536], [8.85, 0.402, 19.055], [7.256, 2.938, 23.46], [0.268, 2.591, 21.384], [7.185, 9.615, 19.114], [9.008, 5.532, 24.538], [0.321, 7.83, 21.344], [6.772, 7.783, 18.039], [5.514, 0.27, 24.552], [2.014, 1.527, 22.972], [0.648, 4.056, 18.737], [9.011, 9.309, 23.146], [2.014, 0.27, 24.549], [8.959, 7.807, 16.554], [2.006, 1.34, 20.928], [3.94, 9.381, 19.618], [7.307, 0.428, 17.277], [5.611, 5.373, 19.213], [7.022, 3.579, 11.055], [1.991, 10.37, 11.187], [9.705, 2.588, 18.895], [6.92, 6.035, 18.125], [1.407, 7.727, 19.123], [3.064, 2.904, 14.583], [10.233, 6.78, 16.136], [10.465, 6.644, 14.277], [4.83, 0.562, 16.047], [8.479, 1.916, 12.357], [5.088, 3.365, 12.861], [0.248, 0.831, 12.997], [0.204, 5.735, 17.54], [1.161, 3.357, 16.917], [7.767, 2.896, 17.224], [7.633, 3.995, 15.196], [0.277, 9.258, 19.559], [2.753, 3.703, 16.188], [6.582, 5.374, 16.557], [2.113, 2.743, 19.451], [7.234, 4.671, 13.537], [2.435, 5.278, 18.853], [3.995, 3.139, 17.45], [8.454, 5.604, 18.898], [3.53, 9.784, 16.058], [8.911, 5.121, 15.728], [8.862, 1.473, 17.475], [9.15, 1.021, 13.755], [3.097, 2.014, 12.115]]}, "structure_after_r2SCAN": {"cell_angstrom": [10.5, 10.5, 30.0], "elements": "Si O Si Si Si O O Si O O Si O O O O O Si O Si O O O O Si O Si Si O O O O Si O O O Si Si Si O O O Si Si Si Si O Si O O O O O O Si O O Si O O O O O O O O O Si O O Si O O Hf Hf O O O O Hf O Hf O O O O O O O Hf O O O O Hf Hf O O O Hf Hf O O Hf Hf O O O Hf O O O O O O O Hf Hf O Hf O O O O O O O O Hf O Hf O Hf Hf O O Hf O Hf O Hf O Hf Hf O O O O O Mo O O Mo O O O O O O O O Mo Mo Ti O O O O O O Mo O Mo Ti O", "tags": "000101000001100001110101011000110100001110110110101011000011010011101011212221211122111211212222122122212211221122212211112211121211211221221111111111111111111111111111111111", "positions_angstrom": [[4.517, 4.554, 6.012], [3.075, 4.313, 6.705], [4.161, 9.939, 6.029], [7.813, 8.614, 12.502], [8.043, 7.101, 6.095], [5.006, 7.908, 10.855], [4.951, 3.144, 5.355], [3.866, 0.668, 8.51], [1.1, 3.578, 8.372], [8.564, 9.489, 8.46], [5.426, 1.963, 6.372], [7.694, 9.145, 10.963], [6.361, 3.124, 15.843], [9.339, 2.092, 8.1], [1.422, 2.11, 6.265], [8.844, 5.83, 5.498], [1.598, 0.598, 6.845], [4.203, 8.105, 16.588], [8.266, 2.458, 10.869], [2.93, 4.598, 13.018], [9.036, 8.365, 6.157], [5.86, 5.65, 11.956], [6.899, 2.22, 6.938], [10.528, 7.28, 12.906], [2.257, 0.732, 8.324], [5.003, 6.295, 10.73], [8.556, 10.11, 9.984], [7.51, 6.721, 7.592], [4.508, 1.939, 7.726], [8.569, 0.456, 6.203], [0.619, 8.751, 12.641], [0.634, 10.147, 11.852], [5.689, 4.797, 7.119], [3.453, 5.82, 10.814], [2.621, 10.382, 5.81], [6.006, 6.187, 7.891], [9.541, 4.578, 6.214], [8.461, 1.982, 6.719], [6.303, 8.274, 13.049], [5.768, 5.878, 9.415], [10.051, 10.205, 10.637], [9.264, 9.726, 6.993], [6.43, 4.224, 12.433], [2.751, 6.036, 12.283], [1.624, 3.633, 6.819], [4.243, 0.688, 10.081], [3.513, 0.526, 11.534], [5.227, 0.574, 5.557], [1.465, 7.558, 16.438], [0.638, 4.596, 5.954], [8.715, 2.277, 14.914], [5.017, 7.252, 7.17], [6.361, 8.581, 20.383], [4.79, 8.381, 12.397], [9.304, 4.631, 7.847], [4.519, 5.859, 5.021], [5.155, 7.275, 5.544], [0.322, 10.137, 7.038], [8.926, 7.39, 12.49], [4.328, 9.936, 12.443], [6.736, 7.377, 5.16], [2.804, 10.368, 15.45], [4.384, 8.617, 5.122], [4.37, 9.854, 7.668], [8.393, 9.821, 13.459], [7.893, 1.114, 10.031], [3.67, 3.163, 13.305], [8.979, 3.137, 5.697], [3.63, 7.31, 12.947], [10.008, 3.449, 8.732], [9.54, 3.314, 10.273], [1.148, 6.335, 12.15], [4.397, 2.894, 23.776], [2.682, 6.674, 20.908], [9.64, 1.484, 23.29], [4.399, 1.522, 25.25], [2.65, 4.012, 23.474], [6.015, 0.306, 19.208], [0.898, 2.898, 23.771], [7.945, 2.69, 21.672], [6.238, 1.485, 21.156], [3.377, 5.32, 16.433], [6.146, 1.484, 23.29], [4.395, 6.782, 25.221], [0.858, 5.35, 20.74], [2.549, 9.734, 20.363], [0.627, 0.122, 21.188], [2.652, 9.269, 23.462], [5.928, 6.772, 21.154], [6.213, 2.788, 19.558], [7.898, 4.343, 25.294], [4.002, 7.502, 19.293], [4.394, 4.34, 25.296], [0.901, 8.152, 23.742], [6.146, 5.49, 24.86], [9.646, 4.009, 23.479], [7.88, 0.202, 21.129], [4.403, 9.578, 25.28], [9.65, 0.228, 24.868], [2.932, 6.802, 17.67], [6.145, 4.01, 23.484], [0.9, 4.343, 25.289], [7.9, 8.149, 23.746], [4.457, 3.843, 19.894], [0.897, 6.782, 25.214], [6.143, 6.737, 23.268], [4.578, 2.808, 21.631], [9.82, 6.685, 21.062], [6.155, 9.267, 23.465], [2.65, 6.742, 23.264], [3.625, 10.296, 18.179], [4.354, 5.417, 21.23], [7.895, 1.524, 25.251], [0.902, 9.58, 25.28], [0.9, 1.523, 25.241], [9.602, 1.584, 21.168], [4.402, 8.15, 23.744], [7.895, 6.783, 25.222], [6.217, 1.927, 17.635], [4.261, 7.986, 21.66], [7.896, 6.836, 21.525], [10.446, 1.257, 16.613], [9.642, 6.739, 23.265], [7.904, 9.579, 25.285], [9.517, 8.427, 19.941], [1.017, 9.829, 18.165], [4.474, 0.347, 21.34], [2.649, 5.49, 24.853], [9.573, 0.36, 19.337], [7.895, 2.896, 23.777], [0.865, 2.57, 21.673], [7.802, 9.66, 19.37], [9.647, 5.49, 24.855], [0.939, 7.846, 21.632], [7.208, 7.981, 18.104], [6.153, 0.228, 24.869], [2.653, 1.486, 23.288], [1.25, 3.955, 19.216], [9.65, 9.267, 23.463], [2.653, 0.228, 24.866], [9.242, 7.236, 16.931], [2.498, 1.157, 21.267], [4.534, 9.42, 19.911], [7.921, 0.444, 17.612], [6.198, 5.655, 19.324], [7.056, 3.504, 11.116], [2.067, 10.398, 11.203], [10.083, 2.711, 19.295], [7.534, 6.249, 18.211], [1.542, 7.568, 19.259], [3.341, 2.782, 14.823], [10.59, 6.41, 16.292], [10.525, 6.768, 14.426], [5.489, 0.493, 16.313], [8.575, 1.934, 12.358], [5.267, 3.341, 13.072], [0.335, 0.752, 13.023], [0.683, 5.444, 17.704], [1.758, 3.188, 17.391], [8.184, 2.939, 17.431], [7.94, 3.84, 15.372], [0.79, 9.262, 19.724], [3.239, 3.535, 16.509], [7.247, 5.374, 16.693], [2.724, 2.647, 19.869], [7.526, 4.448, 13.66], [2.943, 5.205, 19.163], [4.507, 3.029, 17.791], [8.928, 5.807, 19.209], [4.039, 9.91, 16.504], [9.491, 4.746, 15.691], [9.388, 1.61, 17.86], [9.183, 0.943, 13.673], [3.301, 1.944, 12.28]]}, "run_times": ["melt and quench of 2 cells with the learned potential PET-MAD, 64 runs (174 atoms): 2,381 to 6,620 s each on 4 vCPUs (AMD EPYC, Intel Xeon).", "r²SCAN relaxation, 127 runs (174 atoms): 99 to 1,526 s each on 16 vCPUs (AMD EPYC, Intel Xeon).", "HSE06 single point, 4 runs (174 atoms): 614 to 946 s each on 16 vCPUs (AMD EPYC, Intel Xeon)."]}